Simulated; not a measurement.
{"formula": "ZrVZn4", "space_group": "F-43m", "property": "plasma frequency and Fermi velocity", "method": {"name": "r²SCAN", "program": "The DFT code and BoltzTraP2 26.3.1", "known_error": "In our tests on 28 metals, its plasma frequencies missed the measured ones by 13% in the median and were mostly too high, most of all in the magnets Fe and FeSn, at 1.7 and 2.6 times the measured."}, "notes": ["BoltzTraP2 interpolated the bands from 511 irreducible k-points. The sums over the Fermi surface are at 300 K, without spin–orbit coupling. The plasma frequency is Drude's, unscreened. All electrons are taken to have one mean free path λ, which isn't calculated. Correlations that make electrons heavier are left out.", "These are the figures of the magnetic order that is given, and can change much with that order.", "The remaining notes are on the crystal's structure and ground state.", "r²SCAN can give a metal moments that are too large, or that the real one lacks, and can choose the wrong order."], "values": {"plasma_frequency_eV": 2.34, "rms_fermi_velocity_1e5_m_per_s": 3.06, "resistivity_times_mean_free_path_1e-16_ohm_m2": 29.0, "spin_polarisation_of_current_percent": -51}, "structure": {"cell": {"a": 7.161}, "sites": [["Zr", "4a", 0, 0, 0], ["V", "4c", 0.25, 0.25, 0.25], ["Zn", "16e", 0.6249, 0.6249, 0.6249]], "relaxed_in": "r²SCAN", "starting_structure": "a calculated one from the Alexandria database"}, "ground_state": {"method": "r²SCAN", "program": "dft", "energy_above_hull_meV_per_atom": 0, "magnetic_order": "ferromagnetic"}, "notes_on_the_results": {"notes": ["The mean plasma frequency is 1.16 eV for the majority spin and 2.04 eV for the minority spin, which add in squares. In these sums the two spins have 0.12 and 0.22 states per eV and atom, with root-mean-square velocities of 2.54 and 3.30 × 10⁵ m/s. With one relaxation time, the current's spin polarisation is 51%, in favour of the minority spin."]}, "run_times": {"this_property": ["r²SCAN single point with band energies, 2 runs (6 atoms, 1,024 k-points, spin-polarised): 21 s (bands at 35 k-points) and 30 s (bands at 84 k-points) on 4 vCPUs (AMD EPYC).", "r²SCAN single point with band energies, 5 runs (6 atoms, 1,024 k-points, spin-polarised): from 12 s (bands at 320 k-points) to 24 s (bands at 511 k-points) on 16 vCPUs (AMD EPYC), summing to 86 s.", "BoltzTraP2, band interpolation and Boltzmann transport, 4 runs (6 atoms): from 5 s (6 bands, 35 irreducible k-points) to 8 s (7 bands, 511 irreducible k-points) on 4 vCPUs (AMD EPYC), summing to 25 s.", "Together these used 28 vCPU-minutes."]}}